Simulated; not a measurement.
{"formula": "LaCoAsO6", "space_group": "C2", "property": "relaxed structure and formation energy", "method": {"name": "r²SCAN+U (U = 2.3 eV on Co)", "program": "dft", "known_error": "On oxides and halides with a U in our tests, it missed measured formation enthalpies by 0.03 eV per atom and volumes by 1% on average. Its competing phases and elements may have used any of our builds. Put on one zero, their energies agreed within 0.13 meV per atom in nine of ten, but about one magnetic run in fifty ended in another state."}, "notes": ["A learned potential took the relaxation's first steps, and DFT finished it. No distortion of lower symmetry was looked for, except any that an order of spins or orbitals brings, so the crystal may be unstable against one.", "The hull is built from a list of measured and predicted phases of these elements, in the same method. Most of those were relaxed by a learned potential and then loosely by DFT, which in a few left the potential's cell as it was.", "The energies of the metals with a U, and of O₂, F₂ and Cl₂, each have a shift that is fitted to measured formation enthalpies.", "A label such as O1 counts that element's sites, in the structure's order.", "The crystal's structure is within 0.1 Å of space group P312.", "Our list of phases has no other structure of this formula, so none was compared.", "In our tests on oxides, the gap in r²SCAN with a U missed measured ones by 0.5 eV on average, and was about as often too wide as too narrow.", "r²SCAN+U can choose the wrong magnetic order, or give one to a crystal that really has none.", "With a U, an order of the d orbitals can distort a crystal far more than it really does."], "caution": "Some of these results are doubtful; see the notes after them.", "values": {"formation_energy_eV_per_atom": -2.051, "energy_above_hull_meV_per_atom": 93, "band_gap_eV": 1.68, "gap_is_direct": true, "least_direct_gap_eV": 1.68, "density_g_per_cm3": 5.65, "volume_Å3_per_atom": 12.04, "magnetic_order": "ferromagnetic", "kind_of_order_is_decided_in_this_method": false, "net_moment_μB_per_formula_unit": 1.0, "dimensions_of_bonding": 3, "is_polar": false, "nearest_neighbours_Å": {"As–O": 1.82, "Co–O": 1.83, "La–O": 2.42}, "neighbours": {"La": "6 O (2 at 2.42, 2 at 2.43 and 2 at 2.47 Å) [LaO₆ octahedron, angles 83 to 98°]", "Co": "6 O (2 at 1.83 and 4 at 1.89 Å) [CoO₆ octahedron, angles 78 to 101°]", "As": "6 O (4 at 1.82 and 2 at 1.85 Å) [AsO₆ octahedron, angles 81 to 98°]", "O1": "1 As at 1.82 Å, 1 Co at 1.89 Å (As–O–Co 100°) and 1 La at 2.43 Å", "O2": "1 As at 1.82 Å, 1 Co at 1.89 Å (As–O–Co 99°) and 1 La at 2.42 Å", "O3": "1 Co at 1.83 Å, 1 As at 1.85 Å (Co–O–As 100°) and 1 La at 2.47 Å"}, "shortest_distances_of_other_pairs_Å": {"La–Co": 3.83}, "lowest_mixture_of_other_formulas": [{"formula": "LaAsO4", "space_group": "P2_1/c", "share_of_atoms": 0.667, "formation_energy_eV_per_atom": -2.706, "structure_is_from": "the Materials Project"}, {"formula": "Co3O4", "space_group": "Fd-3m", "share_of_atoms": 0.259, "formation_energy_eV_per_atom": -1.309, "structure_is_from": "the Materials Project"}, {"formula": "O2", "share_of_atoms": 0.074}], "energy_above_that_mixture_meV_per_atom": 93}, "structure": {"cell": {"a": 4.915, "b": 8.434, "c": 5.231, "beta": 90.72}, "sites": [["La", "2a", 0, 0, 0], ["Co", "2b", 0, 0.6678, 0.5], ["As", "2b", 0, 0.33, 0.5], ["O", "4c", 0.1194, 0.4938, 0.6985], ["O", "4c", 0.1853, 0.1887, 0.7001], ["O", "4c", 0.195, 0.8063, 0.6995]], "relaxed_in": "r²SCAN+U (U = 2.3 eV on Co)", "before_relaxation": {"source": "a calculated one from the Alexandria database", "space_group": "P312", "cell": {"a": 4.952, "c": 5.238}, "sites": [["La", "1a", 0, 0, 0], ["Co", "1d", "1/3", "2/3", 0.5], ["As", "1f", "2/3", "1/3", 0.5], ["O", "6l", 0.3834, 0.0043, 0.7022]]}}, "notes_on_the_results": {"notes": ["Another state ties with parallel spins, which are shown by convention.", "The lowest orders that were compared lie within 1 meV per magnetic atom of each other, so in this method the crystal would order only below about 10 K, if at all, unless other pairs of spins couple more strongly.", "The crystal's relaxation began in space group P312 with 9 atoms in the primitive cell, and didn't keep that symmetry.", "Through its 6 O, La shares corners with 6 Co and 6 As. Through its 6 O, Co shares edges with 3 As, and corners with 6 La. Through its 6 O, As shares edges with 3 Co, and corners with 6 La.", "The formation energy is relative to double hcp La, Co's fitted energy, black As (not its usual form) and O₂'s fitted energy.", "The magnetic order is undecided, since the lowest states are too close to rank with confidence.", "The gap depends on the order: in r²SCAN+U and on the same k-points, another state, with opposed spins and no net moment, has a gap that is 0.12 eV wider.", "Occupations of the d shells' natural orbitals, out of 1 for each spin, with U = 2.3 eV on Co: Co, majority 1.00 × 2, 0.99, 0.53, 0.51 and minority 0.99 × 2, 0.47, 0.37, 0.23.", "The electrons with a U may settle in several states, and this is the lowest that a search found in this cell. The orbitals with a U have less symmetry than the starting structure, and the atoms were free to follow.", "The band gap is direct, at the zone-boundary point k = (0, 1, 0). Both edges of the gap belong to the minority spin. Here k is in the reciprocal axes of the conventional cell."]}, "run_times": {"relaxation_and_ground_state": ["The learned potential PET-OMat, first guess at the structure, which DFT may not use (9 atoms): 9 s on 4 vCPUs (AMD EPYC).", "r²SCAN+U single point, 24 runs: from 8 s (9 atoms, 96 k-points, light settings) to 35 s (9 atoms, 240 k-points, spin-polarised, light settings) on 4 vCPUs (AMD EPYC), summing to 7.4 min.", "r²SCAN+U single point, 8 runs (spin-polarised): from 9 s (18 atoms, 48 k-points, light settings) to 22 s (36 atoms, 36 k-points, light settings) on 16 vCPUs (AMD EPYC), summing to 2.1 min.", "r²SCAN+U search for the lowest filling of the orbitals, 3 runs (9 atoms, 3×3×3 k-mesh, spin-polarised, light settings): 13 to 71 s each on 4 vCPUs (AMD EPYC), summing to 2.2 min.", "r²SCAN+U relaxation (9 atoms, 96 k-points, spin-polarised, 7 steps): 36 s on 4 vCPUs (AMD EPYC).", "r²SCAN+U relaxation, 10 runs (spin-polarised): from 16 s (9 atoms, 96 k-points, 6 steps) to 46 s (18 atoms, 150 k-points, 2 steps) on 16 vCPUs (AMD EPYC), summing to 4.3 min.", "r²SCAN+U single point with band energies, 2 runs (9 atoms, 384 k-points, spin-polarised): 22 s (bands at 5 k-points) and 24 s (bands at 146 k-points) on 16 vCPUs (AMD EPYC).", "Together these used 2.6 vCPU-hours."]}}